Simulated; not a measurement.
{"formula": "AlCrSnO6", "space_group": "P4_2nm", "property": "phonon spectrum", "method": {"name": "harmonic phonons by finite displacements in r²SCAN+U", "program": "The DFT code for the forces and phonopy 4.13 for the interpolation, with our own scripts for the force constants and sums", "known_error": "In our tests on crystals that r²SCAN makes magnetic metals, the highest optical frequency at Γ, without any longitudinal shift, was typically 4% from the measured one and at worst 19% (12 crystals), but it gave a stable ferromagnet (hcp Co) a large imaginary mode in two programs."}, "notes": ["The force constants are from frozen waves at 6 distinct wavevectors, on a superlattice that is at least 9 Å across.", "The electrons are smeared by 0.15 eV, which weakens any anomaly that comes from the Fermi surface.", "On a superlattice under 10 Å across the displacements may be off by 5% or more, since it has few of the long waves on which they rest.", "The sums over the modes are given whether or not the crystal survives to each temperature, and leave out anharmonicity, thermal expansion, the electrons' part and the spins' part.", "The k-points can move a metal's low modes far: in our tests a denser mesh raised one by half in one metal, and made a large imaginary one real in another.", "The spectrum is that of this magnetic state, and weak moments that the real metal lacks could hide an instability.", "An instability that the Fermi surface causes between the calculated wavevectors could be missed, as could a weak one to a uniform strain.", "The Debye temperature is that of a Debye spectrum with the same mean frequency, and can lie far from the usual one, which rests on the sound waves.", "The dispersion's lines are in the reciprocal axes of the conventional cell, and run from Γ up to the wave that doubles the primitive cell. A point with * is interpolated, which is least sure for the lowest branches, and can make a real mode imaginary. On a superlattice under 10 Å across, a low mode with * can be off by half or more, as one was in our test of HfVGe.", "The values leave out spin–orbit coupling.", "The remaining notes are on the crystal's structure and ground state.", "r²SCAN+U can choose the wrong magnetic order, or give one to a crystal that really has none."], "caution": "Some of these results are doubtful; see the notes after them.", "structure": {"cell": {"a": 4.502, "c": 8.921}, "sites": [["Al", "2a", 0, 0, 0], ["Cr", "2a", 0, 0, 0.3314], ["Sn", "2a", 0, 0, 0.6656], ["O", "4c", 0.1824, 0.1824, 0.1677], ["O", "4c", 0.2032, 0.2032, 0.4877], ["O", "4c", 0.2086, 0.2086, 0.8428]], "relaxed_in": "r²SCAN+U (U = 1 eV on Cr)", "starting_structure": "a calculated one from the Alexandria database"}, "values": {"has_imaginary_modes": false, "highest_frequency_cm-1": 792, "optical_frequencies_at_gamma_cm-1": [103, 103, 144, 177, 186, 186, 193, 193, 244, 262, 262, 265, 300, 304, 330, 330, 344, 344, 368, 377, 377, 379, 401, 412, 412, 439, 456, 460, 460, 468, 495, 495, 501, 501, 508, 544, 546, 546, 566, 581, 590, 606, 606, 607, 640, 640, 651, 693, 705, 771, 789], "frequencies_at_zone_boundary_cm-1": {"A": [63, 63, 116, 116, 178, 182, 182, 189, 259, 259, 273, 278, 278, 278, 281, 283, 288, 288, 292, 292, 321, 324, 369, 374, 405, 419, 419, 444, 444, 444, 462, 462, 462, 476, 491, 491, 496, 501, 526, 526, 547, 555, 578, 578, 603, 603, 652, 652, 693, 698, 708, 712, 782, 784], "M": [63, 63, 118, 118, 142, 142, 190, 190, 228, 228, 263, 263, 280, 280, 307, 307, 318, 318, 323, 323, 323, 323, 372, 372, 402, 402, 415, 415, 441, 441, 459, 459, 463, 463, 482, 482, 506, 506, 542, 542, 547, 547, 577, 577, 599, 599, 654, 654, 696, 696, 711, 711, 783, 783], "Z": [70, 70, 85, 85, 157, 157, 170, 170, 177, 177, 220, 220, 241, 241, 267, 267, 329, 329, 335, 335, 352, 352, 390, 390, 404, 404, 413, 413, 457, 457, 461, 461, 486, 486, 493, 493, 503, 503, 547, 547, 552, 552, 592, 592, 606, 606, 626, 626, 639, 639, 695, 695, 781, 781], "X": [123, 123, 143, 143, 186, 186, 195, 195, 220, 220, 246, 246, 265, 265, 284, 284, 306, 306, 327, 327, 350, 350, 369, 369, 384, 384, 421, 421, 433, 433, 456, 456, 467, 467, 506, 506, 509, 509, 535, 535, 544, 544, 575, 575, 602, 602, 648, 648, 692, 692, 738, 738, 773, 773], "R": [128, 128, 151, 151, 184, 184, 200, 200, 226, 226, 240, 240, 274, 274, 282, 282, 312, 312, 315, 315, 339, 339, 347, 347, 383, 383, 418, 418, 451, 451, 461, 461, 468, 468, 500, 500, 503, 503, 538, 538, 545, 545, 586, 586, 602, 602, 642, 642, 687, 687, 744, 744, 771, 771]}, "dispersion_cm-1": {"(ζ, 0, 0)": {"ζ = 0": [0, 0, 0, 103, 103, 144, 177, 186, 186, 193, 193, 244, 262, 262, 265, 300, 304, 330, 330, 344, 344, 368, 377, 377, 379, 401, 412, 412, 439, 457, 460, 460, 468, 495, 495, 501, 501, 508, 543, 546, 546, 566, 581, 590, 606, 606, 607, 640, 640, 651, 693, 705, 771, 789], "ζ = 1/4*": [77, 104, 111, 130, 147, 158, 176, 200, 202, 213, 227, 246, 259, 272, 281, 296, 308, 312, 315, 346, 353, 362, 370, 379, 383, 391, 395, 413, 435, 449, 457, 460, 468, 485, 496, 504, 511, 518, 522, 543, 543, 567, 571, 575, 587, 603, 625, 650, 675, 682, 710, 712, 772, 792], "ζ = 1/2": [123, 123, 143, 143, 186, 186, 195, 195, 220, 220, 246, 246, 265, 265, 284, 284, 306, 306, 327, 327, 350, 350, 369, 369, 384, 384, 421, 421, 433, 433, 456, 456, 467, 467, 506, 506, 509, 509, 535, 535, 544, 544, 575, 575, 602, 602, 648, 648, 692, 692, 738, 738, 773, 773]}, "(ζ, ζ, 0)": {"ζ = 0": [0, 0, 0, 103, 103, 144, 177, 186, 186, 193, 193, 244, 262, 262, 265, 300, 304, 330, 330, 344, 344, 368, 377, 377, 379, 401, 412, 412, 439, 457, 460, 460, 468, 495, 495, 501, 501, 508, 543, 546, 546, 566, 581, 590, 606, 606, 607, 640, 640, 651, 693, 705, 771, 789], "ζ = 1/4*": [74, 99, 114, 145, 147, 183, 193, 198, 202, 237, 238, 250, 257, 265, 281, 294, 306, 321, 333, 336, 345, 353, 357, 365, 395, 399, 404, 420, 421, 442, 461, 464, 468, 485, 494, 494, 496, 520, 528, 544, 552, 564, 575, 578, 590, 602, 642, 648, 657, 688, 707, 740, 771, 791], "ζ = 1/2": [63, 63, 118, 118, 142, 142, 190, 190, 228, 228, 263, 263, 280, 280, 307, 307, 318, 318, 323, 323, 323, 323, 372, 372, 402, 402, 415, 415, 441, 441, 459, 459, 463, 463, 482, 482, 506, 506, 542, 542, 547, 547, 577, 577, 599, 599, 654, 654, 696, 696, 711, 711, 783, 783]}, "(0, 0, ζ)": {"ζ = 0": [0, 0, 0, 103, 103, 144, 177, 186, 186, 193, 193, 244, 262, 262, 265, 300, 304, 330, 330, 344, 344, 368, 377, 377, 379, 401, 412, 412, 439, 457, 460, 460, 468, 495, 495, 501, 501, 508, 543, 546, 546, 566, 581, 590, 606, 606, 607, 640, 640, 651, 693, 705, 771, 789], "ζ = 1/4*": [43, 43, 84, 98, 98, 153, 176, 176, 184, 207, 207, 212, 253, 253, 271, 294, 297, 329, 329, 349, 349, 365, 382, 382, 391, 409, 409, 410, 446, 461, 461, 465, 468, 490, 490, 502, 502, 506, 545, 547, 547, 562, 586, 591, 606, 606, 610, 639, 639, 646, 692, 702, 774, 787], "ζ = 1/2": [70, 70, 85, 85, 157, 157, 170, 170, 177, 177, 220, 220, 241, 241, 267, 267, 329, 329, 335, 335, 352, 352, 390, 390, 404, 404, 413, 413, 457, 457, 461, 461, 486, 486, 493, 493, 503, 503, 547, 547, 552, 552, 592, 592, 606, 606, 626, 626, 639, 639, 695, 695, 781, 781]}}, "density_of_states": {"bin_width_cm-1": 40, "percent_of_modes": [0, 1, 3, 4, 6, 5, 8, 7, 7, 6, 6, 9, 8, 7, 6, 5, 3, 4, 2, 4]}, "mean_frequency_cm-1": 416, "mean_frequency_by_element_cm-1": {"Al": 375, "Cr": 322, "Sn": 200, "O": 474}, "debye_temperature_of_the_mean_frequency_K": 797, "widest_gap_cm-1": 22, "branch_groups": [{"branches": 52, "range_cm-1": [0, 747], "kinetic_energy_percent": {"O": 66, "Al": 11, "Cr": 11, "Sn": 11}}, {"branches": 2, "range_cm-1": [769, 792], "kinetic_energy_percent": {"O": 96}}], "zero_point_energy_meV_per_atom": 77.3, "vibrational_free_energy_meV_per_atom": {"50 K": 77, "100 K": 77, "200 K": 71, "298 K": 59, "600 K": -12, "1000 K": -160}, "vibrational_entropy_J_per_K_mol_atoms": {"50 K": 0.5, "100 K": 2.5, "200 K": 8.6, "298 K": 14.8, "600 K": 29.2, "1000 K": 41.2}, "isochoric_heat_capacity_J_per_K_mol_atoms": {"50 K": 1.3, "100 K": 5.2, "200 K": 13.0, "298 K": 17.7, "600 K": 22.7, "1000 K": 24.1}, "isochoric_specific_heat_at_298_K_J_per_g_K": 0.544, "mean_on_site_force_constant_N_per_m": {"Al": 249, "Cr": 383, "Sn": 387, "O": 238}, "rms_displacement_along_one_axis_at_298_K_Å": {"Al": 0.062, "Cr": 0.058, "Sn": 0.058, "O": 0.068}, "rms_displacement_along_one_axis_at_0_K_Å": {"Al": 0.044, "Cr": 0.036, "Sn": 0.031, "O": 0.052}, "rms_displacement_by_axis_at_298_K_Å": {"Al": {"c": 0.056, "perpendicular to c": 0.064}, "Cr": {"c": 0.051, "perpendicular to c": 0.061}, "Sn": {"c": 0.051, "perpendicular to c": 0.061}, "O": {"c": 0.062, "perpendicular to c": 0.071}}}, "ground_state": {"method": "r²SCAN+U", "program": "dft", "energy_above_hull_meV_per_atom": 117, "magnetic_order": "ferromagnetic", "kind_of_order_is_decided_in_this_method": false}, "notes_on_the_results": {"notes": ["The zone's boundary is listed only where a wave doubles the cell. The softest mode there has 65% of its kinetic energy on Sn and 23% on Cr, and moves the atoms mostly perpendicular to c. Sn moves furthest.", "It's calculated as a metal, without LO–TO splitting, so if the real crystal has a gap, the top of each band of modes may be too low.", "The forces are those of its calculated ferromagnetic order at 0 K.", "The remaining notes are on the crystal's structure and ground state.", "The magnetic order is undecided, since the lowest states are too close to rank with confidence.", "The crystal comes out as a metal with its U, which suits insulators: a U favours moments, and an order of charges or orbitals that would open a gap can be missed."]}, "run_times": {"this_property": ["r²SCAN+U single point, 74 runs (spin-polarised): from 31 s (18 atoms, 256 k-points) to 4.1 min (36 atoms, 128 k-points) on 16 vCPUs (Intel Xeon), summing to 2.6 h.", "phonopy, phonon spectrum and thermal properties from given force constants (18 atoms): 1 s on 4 vCPUs (AMD EPYC).", "phonopy, phonon density of states from given force constants (18 atoms): 2 s on 4 vCPUs (AMD EPYC).", "phonopy, phonon dispersion from given force constants (18 atoms): 2 s on 4 vCPUs (AMD EPYC).", "Together these used 42 vCPU-hours."]}}